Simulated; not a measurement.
{"formula": "AgOs(PO4)2", "space_group": "C2/m", "property": "magnetic ground state among collinear orders", "method": {"name": "r²SCAN", "program": "dft", "known_error": "On insulators without a U in our tests, it told rightly whether a magnet has a net moment or is an antiferromagnet in 124 of 135, missed measured ordered moments by 0.4 μB on average, and gave an order to 9 of 22 that really have none. Its competing phases and elements may have used any of our builds. Put on one zero, their energies agreed within 0.13 meV per atom in nine of ten, but about one magnetic run in fifty ended in another state."}, "notes": ["The moments are spins alone, and a site's is that within a sphere whose radius is about 0.4 of its atom's shortest bond. That holds only a third to three quarters of a 4d or 5d ion's spin.", "A label such as O1 counts that element's sites, in the structure's order.", "The values with spin–orbit coupling rest on a further run, with no atom moved and the spins started along c. All the others leave it out.", "The magnetic orders were compared without spin–orbit coupling, which is strong on Os, and can change which is lowest."], "caution": "Some of these results are doubtful; see the notes after them.", "values": {"magnetic_order": "antiferromagnetic", "kind_of_order_is_decided_in_this_method": true, "net_moment_μB_per_formula_unit": 0.0, "site_moments_μB": {"Os": [1.26, -1.26], "O1": [0.1, -0.1], "O3": [0.07, -0.07]}, "with_spin_orbit": {"sizes_of_spin_moments_μB": {"Os": 1.21}}, "without_it_on_the_same_k_points": {"sizes_of_spin_moments_μB": {"Os": 1.26}}, "list_of_orders": [{"order": "the ground state's order (spins opposed in half of the Os–Os pairs at 4.81 Å and all at 7.61 Å)", "energy_meV_per_magnetic_atom": -65}, {"order": "spins opposed in half of the Os–Os pairs at 4.81 Å and none at 7.61 Å", "energy_meV_per_magnetic_atom": -65}, {"order": "spins opposed in all of the Os–Os pairs at 4.81 Å and all at 7.61 Å", "energy_meV_per_magnetic_atom": -19.2}, {"order": "spins opposed in all of the Os–Os pairs at 4.81 Å and none at 7.61 Å", "energy_meV_per_magnetic_atom": -18.9}, {"order": "parallel spins", "energy_meV_per_magnetic_atom": 0}]}, "structure": {"cell": {"a": 8.121, "b": 5.203, "c": 7.632, "beta": 94.47}, "sites": [["Ag", "2a", 0, 0, 0], ["Os", "2c", 0, 0, 0.5], ["P", "4i", 0.3394, 0, 0.2913], ["O", "4i", 0.2285, 0, 0.4482], ["O", "4i", 0.254, 0, 0.1129], ["O", "8j", 0.0454, 0.2602, 0.6818]], "relaxed_in": "r²SCAN", "starting_structure": "a calculated one from the Alexandria database"}, "ground_state": {"method": "r²SCAN", "program": "dft", "energy_above_hull_meV_per_atom": 26}, "notes_on_the_results": {"notes": ["By their coarse meshes of k-points, the list's energies can be several meV off.", "Spins are opposed in half of the Os–Os pairs at 4.82 Å and in all at 5.20 Å. The spins form alternating (1 1 −1) layers, 3.9 Å apart.", "This is the lowest state found from seven collinear starts. The list's distances and energies, per Os, are from rougher runs with fewer k-points, on the structure relaxed from parallel spins. With the two compared states relaxed and with the full k-points, this state lies 67 meV per Os below parallel spins. The list leaves out further states, from +0.4 up.", "In its magnetic order, a distortion strains the crystal by up to 0.5% and shifts atoms by up to 0.07 Å, which is averaged out in the structure that is given.", "Without a U, the gap in r²SCAN of a compound with moments on an open d shell can be several times too narrow."]}}